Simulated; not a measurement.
{"formula": "Mg2SnO4", "space_group": "P4_122", "property": "electric field gradients and quadrupole couplings", "method": {"name": "r²SCAN", "program": "dft", "known_error": "In our tests on 74 crystals, 83 quadrupole couplings of various elements lay typically 10% from the measured ones, and within 25% four times in five, though small ones can be far off."}, "notes": ["The gradients are for atoms at rest. Vzz is the tensor's principal value of largest size. A coupling is the size of eQVzz/h, for the isotope's tabulated quadrupole moment Q (Stone, IAEA, INDC(NDS)-0833, 2021). A site's number counts its element's sites in the structure's order.", "Spin–orbit coupling is left out, which can move the gradients at and beside Sn. In our tests it moved some heavy elements' by next to nothing, and Bi's in Bi₂Se₃ by over half.", "The remaining notes are on the crystal's structure and ground state.", "The gap in r²SCAN is typically 20 to 30% too narrow, by our tests."], "caution": "Some of these results are doubtful; see the notes after them.", "values": {"sites": {"Mg1": {"Vzz_1e21_V_per_m2": 0.42, "asymmetry": 0.76, "Vzz_axis": "at right angles to c", "isotope": "25Mg", "quadrupole_coupling_size_MHz": 2.0, "highest_NQR_line_MHz": 0.551}, "Mg2": {"Vzz_1e21_V_per_m2": 0.68, "asymmetry": 1.0, "isotope": "25Mg", "quadrupole_coupling_size_MHz": 3.26, "highest_NQR_line_MHz": 0.864}, "Sn": {"Vzz_1e21_V_per_m2": -4.43, "asymmetry": 0.96}, "O1": {"Vzz_1e21_V_per_m2": 5.65, "asymmetry": 0.3, "isotope": "17O", "quadrupole_coupling_size_MHz": 3.5, "highest_NQR_line_MHz": 1.03}, "O2": {"Vzz_1e21_V_per_m2": -4.79, "asymmetry": 0.53, "isotope": "17O", "quadrupole_coupling_size_MHz": 2.96, "highest_NQR_line_MHz": 0.847}}}, "structure": {"cell": {"a": 6.113, "c": 8.635}, "sites": [["Mg", "4a", 0, 0.2326, 0], ["Mg", "4c", 0.251, 0.251, 0.375], ["Sn", "4b", 0.5, 0.2343, 0], ["O", "8d", 0.0132, 0.2532, 0.7578], ["O", "8d", 0.2552, 0.4782, 0.9905]], "relaxed_in": "r²SCAN", "starting_structure": "a calculated one from the Alexandria database"}, "ground_state": {"method": "r²SCAN", "program": "dft", "energy_above_hull_meV_per_atom": 0, "magnetic_order": "none"}, "notes_on_the_results": {"notes": ["Where the asymmetry is near 1, Vzz's sign and axis say little."]}, "run_times": {"this_property": ["r²SCAN single point with electric field gradients (28 atoms, 108 k-points): 28 s on 4 vCPUs (AMD EPYC)."]}}